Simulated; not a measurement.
{"formula": "CsAmPS4", "space_group": "P2_1/m", "property": "magnetic ground state among collinear orders", "method": {"name": "r²SCAN+rVV10", "program": "dft", "known_error": "On compounds of Ce, Yb and the actinides in our tests, it told rightly whether a magnet has a net moment or is an antiferromagnet in 29 of 41, and gave moments to 30 of 43 that have no magnetic order."}, "notes": ["The moments are spins alone, and a site's is that within a sphere whose radius is about 0.4 of its atom's shortest bond.", "The values with spin–orbit coupling rest on a further run, with no atom moved and the spins started along c. All the others leave it out.", "Nearly all the compounds of Am from which the hull is built are copies of like elements' compounds, so a missing competing phase is likelier than usual.", "A partly filled 5f shell has several states in r²SCAN, and a calculation can end in one that is up to 0.1 eV per atom above the lowest, with another gap and another ranking of the magnetic orders. In our tests against measurement, r²SCAN bound trivalent americium too weakly, by about 0.8 eV for each Am atom, and tetravalent by 0.4. So it can make americium divalent where it really isn't.", "The moments on americium are the spins alone, without the orbital moment. In trivalent americium, the usual kind, the orbital moment cancels the spin, so americium may really have no moment.", "r²SCAN puts the filled 5f levels of americium too high and the empty ones too low, so the real gap may be much wider than r²SCAN's.", "The ground state's two gaps alone don't show whether spin–orbit coupling has inverted the bands.", "With spin–orbit coupling a gap in r²SCAN+rVV10 is usually too narrow, unless the bands are inverted, so it needn't be nearer the real one than the gap without."], "caution": "Some of these results are doubtful; see the notes after them.", "values": {"magnetic_order": "ferromagnetic", "kind_of_order_is_decided_in_this_method": false, "net_moment_μB_per_formula_unit": 7.0, "magnetisation_T": 0.44, "site_moments_μB": {"Am": 6.49}, "with_spin_orbit": {"sizes_of_spin_moments_μB": {"Am": 6.29}, "net_spin_moment_μB_per_formula_unit": 6.86}, "without_it_on_the_same_k_points": {"sizes_of_spin_moments_μB": {"Am": 6.49}, "net_spin_moment_μB_per_formula_unit": 7.0}, "list_of_orders": [{"order": "spins opposed in none of the Am–Am pairs at 4.15 Å, all at 5.11 Å, all at 6.19 Å, none at 6.72 Å and all at 9.05 Å", "energy_meV_per_magnetic_atom": -0.3}, {"order": "spins opposed in none of the Am–Am pairs at 4.15 Å, all at 5.11 Å, all at 6.19 Å, none at 6.72 Å and none at 9.05 Å", "energy_meV_per_magnetic_atom": -0.2}, {"order": "spins opposed in none of the Am–Am pairs at 4.15 Å, none at 5.11 Å, none at 6.19 Å, none at 6.72 Å and all at 9.05 Å", "energy_meV_per_magnetic_atom": 0.0}, {"order": "parallel spins", "energy_meV_per_magnetic_atom": 0}, {"order": "spins opposed in half of the Am–Am pairs at 4.15 Å, half at 5.11 Å, all at 6.19 Å, all at 6.72 Å and half at 9.05 Å", "energy_meV_per_magnetic_atom": 3.1}]}, "structure": {"cell": {"a": 6.188, "b": 6.717, "c": 9.612, "beta": 111.31}, "sites": [["Cs", "2e", 0.1806, 0.25, 0.4148], ["Am", "2e", 0.2905, 0.25, 0.969], ["P", "2e", 0.674, 0.25, 0.8094], ["S", "2e", 0.8597, 0.25, 0.0357], ["S", "2e", 0.8847, 0.25, 0.6898], ["S", "4f", 0.466, 0.0022, 0.7674]], "relaxed_in": "r²SCAN+rVV10", "starting_structure": "a guess, made by putting other elements into another crystal's structure, with its cell estimated from like compounds, by learned potentials and a fit to DFT's volumes"}, "ground_state": {"method": "r²SCAN+rVV10", "program": "dft", "energy_above_hull_meV_per_atom": 25}, "notes_on_the_results": {"notes": ["By their coarse meshes of k-points, the list's energies can be several meV off.", "The magnetic order is undecided, since the lowest states are too close to rank with confidence. One of them has opposed spins and no net moment, and the values are for another. The pairs that S bridges at over 140° are Am–S–Am at 6.19 Å (158°) and 6.72 Å (150°).", "No state is clearly lower than this one, of those found from 16 collinear starts. The list's distances and energies, per Am, are from rougher runs with fewer k-points, on the structure relaxed from parallel spins. With the full k-points, and relaxed only where that promised a gain, the best other state lies 0.3 meV per Am lower. That is so slight that parallel spins are shown by convention. In the rougher runs, an opposed order at +3.1 meV per Am has a gap in r²SCAN+rVV10 that is 0.12 eV wider than parallel spins'. The list leaves out further states, from +2.2 up."]}}